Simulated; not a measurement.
{"formula": "Au2O3", "space_group": "Fdd2", "property": "doping limits", "method": {"name": "r²SCAN supercells of the charged native defects, at one k-point, corrected for their size, and set against HSE06's band edges", "program": "VASP 6.6.1, with our DFT code for the band edges and the permittivity, and pydefect 0.10.1 for the correction", "known_error": "Where two crystals' limits differed by 0.75 eV or more, the one with the lower value had reached the higher measured carrier density in 26 of 26 p-type pairs, mostly against three oxides, and 36 of 47 n-type ones, and in wide gaps the limits can be too hopeful by 0.7 eV or more."}, "notes": ["The limits are from vacancies of Au and O; interstitial Au and O; the antisites O on Au and Au on O. Net charges are in brackets, with any spin. With its electrons paired, each is taken at its usual charges, or, if it has none, at growing charges of both signs, up to one that is too great for it, and beyond 4 only as far as its ions' full charges lead. Unpaired electrons are tried where one of those states has a level for them. A listed state needn't be the defect's stable one anywhere in the gap, and at a high charge may include carriers that the host traps beside it. The supercell has 80 atoms, and its images lie 10.5 Å apart. There, at one mean-value k-point, away from Γ, VASP relaxed 45 defect structures with PBEsol, and then, with r²SCAN, each defect's best at each charge that it held. A relaxation stops, often at its first step in the second functional, once it is predicted to gain under 4 meV more in the first or 8 meV in the second, and that gain is counted. One that runs out of steps may have up to 50 meV left. The size correction (after Kumagai and Oba) uses a static permittivity of 6.1 to 11.2 by axis.", "A limit is the Fermi level at which the first of these native defects costs nothing, and says nothing of whether a dopant dissolves or is shallow.", "The remaining notes are on the crystal's structure and ground state.", "In our tests on compounds of Rh, Ir, Pd, Pt or Au with oxygen or a halogen, the gap in r²SCAN was typically 30 to 50% narrower than HSE06's, which may itself be too wide."], "caution": "Some of these results are doubtful; see the notes after them.", "structure": {"cell": {"a": 10.539, "b": 12.871, "c": 3.907}, "sites": [["Au", "16b", 0.1168, 0.2045, 0], ["O", "8a", 0, 0, 0.0648], ["O", "16b", 0.0188, 0.3321, 0.1348]], "relaxed_in": "r²SCAN", "starting_structure": "a measured one from the Crystallography Open Database"}, "values": {"host_band_gap_eV": 2.52, "p_type_limit_above_valence_band_eV": -0.4, "n_type_limit_below_conduction_band_eV": -0.66, "growth_for_these_limits": "the one that needs the least gas", "are_only_lower_bounds": true}, "ground_state": {"method": "r²SCAN", "program": "our DFT code", "energy_above_hull_meV_per_atom": 0, "magnetic_order": "none"}, "notes_on_the_results": {"notes": ["Aligned by the mean electrostatic potential, HSE06's valence-band top lies 0.88 eV below r²SCAN's, and its conduction-band bottom 0.39 eV above r²SCAN's, whose gap is 1.25 eV with the supercell's settings. These values leave out spin–orbit coupling, which narrows the ground state's gap by 0.02 eV. In compounds of Au, HSE06's gap may err either way, and the limits with it, which we haven't checked. The chemical potentials are bounded by the crystal's competing phases, calculated in our DFT code with r²SCAN at 0 K, and by O₂ at 1000 K and 1 bar, with free energies from CODATA and the NIST-JANAF tables. Any lower form of its own formula is ignored.", "p-type limit: −0.40 eV, counted from the valence-band top into the gap, and so inside the band. Only with the Fermi level there would Au on O (+) cost nothing. In a gap this wide, the error in that edge leaves it open whether p-type doping is hindered. This is with chemical potentials, counted from the elements at 0 K, of 0.00 eV for Au and −0.24 eV for O, in equilibrium with elemental Au. By these energies the crystal can't form from O₂ at 1000 K and 1 bar (−1.10 eV for O), so the growth that needs the least of that gas is taken, whether or not it is the best. For p-type doping it is usually the worst.", "In that growth, with the Fermi level at the valence-band top, the formation energies, in the order in which the donors would pin it, are 0.40 eV for Au on O (+), 1.06 eV for interstitial Au (2+, spin 1/2) and 1.72 eV for interstitial Au (+). Au on O (+) has 4 Au at 2.51 to 2.67 Å and 4 O at 2.72 to 3.02 Å, where O had 2 Au at 1.96 Å and 2 O at 2.75 Å, and lies 0.7 Å off the site.", "n-type limit: −0.66 eV, counted from the conduction-band bottom into the gap, and so inside the band. Only with the Fermi level there would the Au vacancy (3−) cost nothing. In a gap this wide, the error in that edge leaves it open whether n-type doping is hindered. This is in the same growth.", "In that growth, with the Fermi level at the conduction-band bottom, the formation energies, in the order in which the acceptors would pin it, are 1.98 eV for the Au vacancy (3−), 1.70 eV for the Au vacancy (2−, spin 1/2), 2.83 eV for Au on O (3−), 2.13 eV for Au on O (2−, spin 1/2), 3.50 eV for interstitial O (2−), 2.10 eV for Au on O (−, spin 1), 2.11 eV for O on Au (−) and 3.00 eV for interstitial O (−, spin 1/2). Where a defect costs more at a greater charge, by these energies it never takes that charge with the Fermi level in the gap. Around the Au vacancy (3−), its 4 nearest O (at first 1.96 to 2.07 Å away) move by 0.1 to 0.4 Å outwards.", "The O vacancy (2+), the O vacancy (+), interstitial Au (3+), O on Au (+), Au on O (3+) and Au on O (2+) are left out, since each doesn't hold that charge here, and takes electrons from the valence band or from distant atoms. O on Au (3−) and O on Au (2−) are left out, since each doesn't hold that charge here, and gives electrons to the conduction band or to distant atoms. Whether a defect holds a charge was tested only in PBEsol or r²SCAN, so a state that is left out might be held with the Fermi level between r²SCAN's band edge and HSE06's. Both limits lie beyond r²SCAN's own band edges, so such a state could pin the Fermi level sooner. A hole or an electron in a wide orbital that is made of a band's own states is taken to move with that band's edge from r²SCAN to HSE06. The formation energies above include that change, which is 0.39 eV for Au on O (−, spin 1), 0.78 eV for Au on O (3−) and 0.39 eV for Au on O (2−, spin 1/2).", "A separate study of the O vacancy found a state at a charge of −1 that isn't counted here. In the same growth it would put the n-type limit at −0.05 eV, so the one that is given may be too hopeful."]}, "run_times": {"this_property": ["Our DFT code, r²SCAN single point (10 atoms, 81 k-points): 7 s on 4 vCPUs (AMD EPYC).", "Our DFT code, HSE06 single point with band energies (10 atoms, 162 k-points, bands at 3 k-points): 98 s on 16 vCPUs (AMD EPYC).", "Our DFT code, r²SCAN single point with band energies (10 atoms, 192 k-points, bands at 4 k-points): 13 s on 4 vCPUs (AMD EPYC).", "Our DFT code, r²SCAN DFPT Γ-point phonons, permittivity and Born charges with their ground state (10 atoms, 160 k-points, further k-points of its own for the field's response): 37 s on 16 vCPUs (AMD EPYC).", "pydefect, finite-size charge corrections, 57 runs: 2 to 3 s each on 4 vCPUs, summing to 2.0 min.", "Its runs, timed or not, include those on the perfect crystal, and any on an element, but not those behind its hull of competing phases."]}}